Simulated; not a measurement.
{"formula": "La(CO3)F", "space_group": "P-62m", "property": "self-trapping of a carrier as a small polaron", "of": {"carrier": "electron"}, "method": {"name": "r²SCAN supercell at one k-point, searched from several distortions in PBEsol, with the carrier's self-interaction avoided by taking its energy from an orbital of the distorted, neutral cell and its forces from a run with a twentieth of it, and corrected for the cell's size", "program": "VASP 6.6.1, with our DFT code for the permittivities, and pydefect 0.10.1 for the correction", "known_error": "In 34 cases in oxides and halides, of which only three were free holes, it agreed with measurement on whether a carrier traps itself."}, "notes": ["The remaining notes are on the crystal's structure and ground state.", "The gap in r²SCAN is typically 20 to 30% too narrow, by our tests."], "caution": "Some of these results are doubtful; see the notes after them.", "values": {"trapping_energy_eV": null}, "structure": {"cell": {"a": 7.254, "c": 4.922}, "sites": [["La", "3f", 0.3271, 0, 0], ["C", "3g", 0.6015, 0, 0.5], ["O", "3g", 0.4231, 0, 0.5], ["O", "6i", 0.6853, 0, 0.2715], ["F", "1a", 0, 0, 0], ["F", "2c", "1/3", "2/3", 0]], "relaxed_in": "r²SCAN", "starting_structure": "a calculated one from the Materials Project"}, "ground_state": {"method": "r²SCAN", "program": "our DFT code", "energy_above_hull_meV_per_atom": 0, "magnetic_order": "none"}, "notes_on_the_results": {"notes": ["The perfect crystal gains by a distortion that a defect or a carrier set off in another calculation, so it is probably unstable at 0 K, and these numbers are for the undistorted form.", "The supercell has 108 atoms, and its images lie 9.8 Å apart. In that cell, at one mean-value k-point, away from Γ, VASP relaxed two starting distortions with PBEsol, and then with r²SCAN the lowest that stayed localised. In r²SCAN, at that k-point, the undistorted cell's lowest empty orbital is 97% on La, counting only what lies within spheres about the atoms, which would miss much of it if it is s-like. The electron's level is the energy of the lowest empty orbital of the distorted, neutral cell.", "Self-trapping energy: not settled, since not every starting structure's relaxation finished, and one that didn't might have led to the lowest state.", "In the lowest localised structure that was reached in r²SCAN, by a relaxation that didn't finish, the electron gains 1.12 eV over a free one at the conduction-band bottom, and its level lies 2.33 eV below that edge. That energy includes anything that the crystal would gain by the same distortion without the electron. These numbers, and the structure below, are only for information and may be wrong.", "99% of its orbital is on one La. The La's 3 bonds to F, of 2.36 to 2.44 Å, lengthen by 0.12 Å, and its 8 bonds to O, of 2.56 to 2.93 Å, lengthen by between 0.00 and 0.18 Å.", "These energies already include pydefect's correction for the cell's small size, mostly for the ions' polarisation beyond it. It lowers the electron's energy by 0.42 eV and deepens its level by 0.86 eV, but those parts depend on the supercell. The correction uses a high-frequency permittivity of 3.0 to 3.4 by axis, and a static permittivity of 12.6 to 13.6 by axis."]}, "run_times": {"this_property": ["Our DFT code, r²SCAN single point (18 atoms, 80 k-points): 11 s on 4 vCPUs (AMD EPYC).", "Our DFT code, r²SCAN DFPT Γ-point phonons, permittivity and Born charges with their ground state (18 atoms, 80 k-points, further k-points of its own for the field's response): 50 s on 16 vCPUs (AMD EPYC).", "pydefect, finite-size charge corrections, 4 runs: 2 to 6 s each on 4 vCPUs, summing to 16 s."]}}